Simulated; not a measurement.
{"formula": "Bi2Ge2Se5", "space_group": "P-3m1", "property": "refractive index and optical absorption", "method": {"name": "r²SCAN+rVV10 by independent particles, moved to HSE06's gap, without excitons, local fields, phonons or spin–orbit coupling", "program": "dft", "known_error": "In our test on PbTe, whose gap spin–orbit coupling nearly closes, this method falsely made it a solar cell of 28% efficiency."}, "notes": ["Local fields would lower the index and the absorption most for light polarised perpendicular to its layers. In our tests on four layered semiconductors, that index less the one within the layers was 0.2 to 0.6 too high, so a large birefringence may be half the real one, and a small one many times too small or of the wrong sign. If p, d or f levels of Bi form a band edge, spin–orbit coupling mixes them, which can brighten a weak or forbidden transition, though not one that parity forbids.", "The onsets share the error of HSE06's gap. In our tests on 56 compounds of Tl, Pb or Bi, HSE06 without spin–orbit coupling missed the measured gap by 0.5 eV on average, and was usually too wide.", "The remaining notes are on the crystal's structure and ground state.", "The ground state's two gaps alone don't show whether spin–orbit coupling has inverted the bands.", "Without spin–orbit coupling, the gap in r²SCAN+rVV10 of a compound of Pb, Bi or Po can be far wider than the real one, as it is in PbTe and Bi₂Te₃.", "With spin–orbit coupling a gap in r²SCAN+rVV10 is usually too narrow, unless the bands are inverted, so it needn't be nearer the real one than the gap without."], "caution": "Some of these results are doubtful; see the notes after them.", "structure": {"cell": {"a": 4.06, "c": 16.318}, "sites": [["Bi", "2c", 0, 0, 0.3151], ["Ge", "2d", "1/3", "2/3", 0.0974], ["Se", "1a", 0, 0, 0], ["Se", "2d", "1/3", "2/3", 0.4128], ["Se", "2d", "1/3", "2/3", 0.8072]], "relaxed_in": "r²SCAN+rVV10", "starting_structure": "a calculated one, made by putting other elements into a structure from the Materials Project or the Crystallography Open Database and relaxing it with the learned potential PET-OMat"}, "values": {"refractive_index_at_long_wavelengths": 4.76, "electronic_permittivity": 22.6, "refractive_index_at_589_nm": 6.65, "refractive_index_at_589_nm_by_polarisation": {"across c": 6.72, "along c": 6.59}, "birefringence_at_long_wavelengths": 0.192, "birefringence_at_589_nm": 0.133, "abbe_number": null, "onset_of_direct_absorption_at_1_per_μm_eV": 1.17, "onset_above_band_gap_eV": 0.38, "onset_of_direct_absorption_at_10_per_μm_eV": 1.47, "direct_absorption_at_589_nm_per_μm": 53, "efficiency_of_an_ideal_solar_cell_0.5_μm_thick_by_direct_absorption_percent": 20.5}, "ground_state": {"method": "r²SCAN+rVV10", "program": "dft", "energy_above_hull_meV_per_atom": 41, "magnetic_order": "none"}, "notes_on_the_results": {"notes": ["Spin–orbit coupling takes much of HSE06's gap, so this spectrum, which lacks it, may be far from the real one.", "Every transition is moved up by 0.19 eV, which makes the least direct gap 0.79 eV, as in HSE06. That is also its band gap.", "The transition across r²SCAN+rVV10's least direct gap, at Γ, is weak: its Kane energy 2|p|²/m is 0.47 eV, as a mean over polarisations (0.00 across c and 1.4 along c). The first transition at that point whose mean Kane energy is 1 eV or more lies 0.73 eV higher.", "Direct absorption that is under 1 per μm, but can still matter in a thick piece, begins at the least direct gap of 0.79 eV.", "The polarisations' onsets lie close together: their spread, from where one reaches 1 per μm to where all do, is 0.01 eV.", "Up to 8 eV, the mean ε₂, smoothed, has a peak of 48 at 2.7 eV.", "Light of 589 nm lies above the direct gap, so the index there is the real part of a complex one, which we haven't tested and which can change fast with the wavelength. The mean index doesn't rise from 656 nm to 486, where it is 6.29 and 5.95, so it has no Abbe number.", "Sunlight (AM1.5G) offers 55.2 mA/cm² above the band gap of 0.79 eV, of which a film 500 nm thick on a mirror, with no reflection at its front, absorbs 44.3. With only the radiative loss of a perfect absorber with that gap, a film's efficiency would be 20.5%.", "Spin–orbit coupling, which is left out, narrows the least direct gap by 0.41 eV, and may move the onsets by as much. A solar cell's efficiency could be far from this one.", "Spin–orbit coupling may invert these bands, which would make this spectrum's edge false."]}, "run_times": {"this_property": ["HSE06 single point with band energies (9 atoms, 98 k-points, bands at 5 k-points): 78 s on 16 vCPUs (AMD EPYC).", "r²SCAN+rVV10 single point with independent-particle optics, 2 runs (9 atoms, 225 k-points): 26 s (1 k-point for the optics, 15 empty bands) and 3.6 min (43 empty bands) on 4 vCPUs (AMD EPYC).", "Together these used 37 vCPU-minutes."]}}